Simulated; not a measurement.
{"fragment": "H", "formula": "H", "covered_by": "F*, 12 in the cell, or 9.7 a nm²", "face": "tetragonal MoSi₂(112)", "about": "Part of a network of reactions for the thermal atomic layer deposition of MoSi2 on itself. The slab was cut from the crystal at rev-vdW-DF2's lattice (a = 3.215, c = 7.867 Å), and is 8.3 Å thick, with its lowest 57% of atoms held and Si outermost. In rev-vdW-DF2 it had the lowest surface energy of 19 endings of 9 low-index faces that aren't polar, each in its smallest cell, at chemical potentials midway between those of the film's equilibria with its two neighbouring solids. In rev-vdW-DF2's tests of this slab with Cl, CO and an adatom, a finer k-mesh than the energies' moved an energy of adsorption by up to 0.02 eV (1.8%), a wider cell (where the site was the same) by 0.03 eV (2.3%), and more held layers by 0.09 eV (7.4%), where the percentages are of those energies' mean size. Its outer atoms shift off their symmetric places, in patterns that lie within 0.02 eV a cell of one another. The film is taken to be this form of the crystal, though it may grow in another, or be amorphous.", "method": "Plane-wave PAW DFT in our DFT code. rev-vdW-DF2 made the structures and vibrations, from starts that learned potentials proposed, and r²SCAN+rVV10, optB88-vdW and RPBE are single points on those structures. optB88-vdW is close kin to rev-vdW-DF2, so their agreement shows little. RPBE has no dispersion, so it binds large fragments too weakly, to the slab and to each other. A star marks what is adsorbed. Energies are electronic, with no zero-point energy unless they say so. PET-MAD ran with D3 dispersion. The slab is Mo24Si60, with its lowest 48 atoms held, in a cell of 1.24 nm² by 25 Å, with a dipole correction. Its k-mesh is 2×2 shifted for structures and 3×3 for energies, which are extrapolated from a Gaussian smearing of 0.2 eV. Each energy had a search for lower electronic states. rev-vdW-DF2's also tested for a magnet, and the other methods have spin only where it found one. In a bond or a structure the slab's atoms are marked (s) and the layer's (l), and z is from the slab's highest atom under the layer alone. Atoms count as bonded within 1.22 times the sum of their covalent radii plus 0.1 Å, and hollows of different stacking aren't told apart. Wavenumbers are with the slab held still, so by the reduced mass the stretch of a bond to one of its atoms is too low, by up to about half where that atom is much the lighter. The layer is held still too, so the stretch of a heavy atom's bond to one of its light atoms can be several times too low. The layer's copies are spectators, and whatever the equation names is added to them. Every structure has that same count, which stay whole on the slab but are arranged anew, and its energy is taken against the layer alone, as its own search arranged it, which needn't be the lowest way. What is added can squeeze the spectators into the rest of a small cell, which can cost more than on a wide face at this coverage. Only a metal atom that is added, bare or in a complex, may bond to spectators, and not if one of its ligands is their like. Any other bond to one counts as another species, and so as another step. Whether such a layer would form, or last at a process's temperature, isn't tested here.", "the_layer_alone_in_rev-vdW-DF2": {"copies_by_their_bonds": {"F to 1 Si": 8, "F to 1 Mo and 1 Si": 3, "F to 2 Si": 1}, "it_rebuilds_the_face": "It moves atoms of the slab by up to about 1.6 Å."}, "known_errors": ["Against 9 binding energies of H, O and small molecules on Ru, Rh and Ir, derived from measurements, the mean absolute error was 0.33 eV (29% of the mean size) in rev-vdW-DF2, 0.49 (43%) in r²SCAN+rVV10, 0.33 (29%) in optB88-vdW and 0.29 (25%) in RPBE. In rev-vdW-DF2, all of them were too strong. RPBE's error is mostly that of NH₃ and two alkanes, which it binds too weakly or not at all. In rev-vdW-DF2, 7 differences between them of over 0.2 eV (0.61 on average) were 25% off, and 100% had the right sign. So rev-vdW-DF2 missed our pass mark (0.2 eV and 25%, with differences under 50% off and 85% right in sign). Trends between faces are barely tested. No measured case had a halogen, a precursor or a large ligand, or was on Mo or a compound.", "That check is of clean faces. Among spectators only two values were checked, water's binding among O on Ru and CO's barrier to burning among O on Rh (with 0.44 of a layer, against the measured 0.5), and the mean absolute error was 0.18 eV (20% of the mean size) in rev-vdW-DF2, 0.33 (37%) in r²SCAN+rVV10, 0.18 (21%) in optB88-vdW and 0.27 (30%) in RPBE. These are too few for a pass.", "A lower arrangement may exist. A fragment that is no step's reactant has seldom had such a start.", "Of 161 random states and tops on covered faces, a search twice as long from another seed found one lower by over 0.1 eV for 29 (18%), by 1.12 eV at most, and only a higher one for 25. It found one for 1 of the 2 that had none.", "In 14 random cases with no spin in the narrower cells, VASP's r²SCAN+rVV10 gave the saddles' heights over their two ends within 0.008 eV of this program's on average (1.0% of their mean size), and 0.04 eV at worst."], "search": "The learned potential PET-MAD relaxed 56 starts, and then 32 changes to the lowest. Some were set aside, as one of the slab's atoms left its site (3 starts); it bonded to a spectator (2 starts). Another learned potential relaxed the lowest again. DFT relaxed 5 of the proposed structures.", "reaction": "0.5 H2(g) → H*", "its_energy_eV": {"covered": {"rev-vdW-DF2": -0.21, "r²SCAN+rVV10": -0.25, "optB88-vdW": -0.21, "RPBE": -0.15, "range": "0.10 eV, 49% of their mean size (0.04 eV without RPBE)", "signs": "agree"}, "clean": {"rev-vdW-DF2": -0.52, "r²SCAN+rVV10": -0.62, "optB88-vdW": -0.54, "RPBE": -0.47}}, "rise_from_the_clean_face_eV": {"rev-vdW-DF2": 0.31, "r²SCAN+rVV10": 0.37, "optB88-vdW": 0.33, "RPBE": 0.32, "range": "0.06 eV, 18% of their mean size (0.06 eV without RPBE)", "signs": "agree"}, "in_rev-vdW-DF2": {"bonded": "H to 1 Si", "bonded_on_the_clean_face": "H to 1 Si", "bonds_to_the_slab_Å": {"H1–Si(s)": [1.57]}, "bader_charge_e": -0.6, "work_function_eV": {"the_layer_alone": 6.27, "with_it": 6.33}, "wavenumbers_cm-1": "664 819 1696", "to_the_nearest_spectators_Å": ["H1–F(l) 2.35", "H1–F(l) 2.46", "H1–F(l) 2.73"], "structure_Å": "H1 0.00 0.00 -1.13; Si(s) -1.05 -1.06 -1.61; F(l) 1.99 -0.96 -0.34; F(l) -1.23 1.93 -0.23; F(l) -1.68 -0.23 1.01"}, "notes_on_the_results": {"doubts": ["H*, with the layer, moves an atom of the slab by about 1.58 Å, so it doesn't simply lie on the face as that was cut."]}, "run_times": ["a search for a fragment's layers with the learned potential PET-MAD (113 atoms): 2,383 s on 16 vCPUs (AMD EPYC).", "anneals by molecular dynamics, and relaxations with a learned potential, and not DFT (96 atoms): 78 s on one shared H100.", "relaxations with a learned potential, and not DFT, 2 runs (96 to 97 atoms): 2 s each on one shared H100.", "rev-vdW-DF2 relaxation of a slab in our DFT code, 10 runs (96 to 97 atoms): 75 to 152 s each on 16 vCPUs (AMD EPYC).", "rev-vdW-DF2 single point on a slab in our DFT code, with a search for lower electronic states, 4 runs (96 to 97 atoms): 21 to 453 s each on 16 vCPUs (AMD EPYC, Intel Xeon).", "a search for a fragment's poses with the learned potential PET-MAD (85 atoms): 53 s on 16 vCPUs (AMD EPYC).", "a search for a fragment's poses among spectators with the learned potential PET-MAD (97 atoms): 491 s on 16 vCPUs (Intel Xeon).", "r²SCAN+rVV10 single point on a slab in our DFT code, with a search for lower electronic states, 2 runs (96 to 97 atoms): 116 to 236 s each on 16 vCPUs (AMD EPYC, Intel Xeon).", "optB88-vdW single point on a slab in our DFT code, with a search for lower electronic states, 2 runs (96 to 97 atoms): 35 to 52 s each on 16 vCPUs (AMD EPYC, Intel Xeon).", "RPBE single point on a slab in our DFT code, with a search for lower electronic states, 2 runs (96 to 97 atoms): 26 to 56 s each on 16 vCPUs (AMD EPYC, Intel Xeon).", "rev-vdW-DF2 force constants of an adsorbate by finite differences in our DFT code (97 atoms): 106 s on 16 vCPUs (Intel Xeon)."]}